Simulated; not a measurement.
{"film": "amorphous In–Ga–Zn oxide (In:Ga:Zn = 2:3:1)", "defect": "one added H", "method": "Plane-wave PAW DFT in VASP 6.6.1, with the potentials In_d, Ga_d_GW, Zn, O and H, at 450 eV, in a periodic amorphous cell of about 72 metal atoms, made self-consistent at the one k-point (¼, ¼, ¼). Each run begins with a rough one in PBEsol, which in a charged cell gives a BRMIX warning, as it starts from neutral atoms. Every run is a single point at a structure that r²SCAN relaxed in our DFT code, in a cell that a learned potential had quenched. A defect's structure is a minimum from a search about one site. It needn't be the lowest there, nor its charge the stable one. The cell has one defect for about 100 O, and a uniform background cancels any charge. Its O are matched to the perfect film's by the least movement, which also names any vacant site, and a distance from the defect is from the nearest of that site and its H. r²SCAN and LAK are meta-GGAs, and HSE06 is a screened hybrid. A shift is a core electron's binding energy, as XPS sees it, less its element's mean in the perfect cell. An initial-state shift has no hole, and is that of the depth of r²SCAN's 1s level, for the metals too. A shift with the hole comes from the cost in total energy of taking an electron from one atom's O 1s, In 3d, Ga 2p or Zn 2p shell and out of the cell, while the valence electrons relax, without spin, and the atoms and the other core electrons are held. That cost less the 1s level's depth is set against its mean over eight O, or two atoms of that metal, drawn at random from the perfect cell, and the difference is added to the initial-state shift. A defect's cell is aligned with the perfect one on the levels of the half of the atoms that lie furthest from the defect. The atoms described are any hydroxyl's O, the nearest metal to any H on metal and, where electrons are trapped, the nearby metal or pair of metals whose spheres gain most s electrons in r²SCAN. Beside an H, those must also match the metals that hold the electrons in our DFT code. If that leaves no O or no metal, the most changed one is added, which is that within 4 Å whose 1s level the defect moves most, up or down. In, Ga and Zn count as bonded to O within 2.65, 2.35 and 2.5 Å, and to H within 2.45, 2.2 and 2.25, and H to O within 1.3.", "film's_making": "The film is modelled by 8 cubic, periodic and stoichiometric cells of 174 atoms, with no surface and no hydrogen of their own. A learned potential cooled each from a melt, at 10 K/ps from 1,900 to 700 K, at no pressure. r²SCAN relaxed the cells to zero pressure, though a cube keeps a shear stress of about 1 GPa, and aged them: it put a vacancy (neutral, and +2) or a proton at each O, or a hydride beside each metal atom, relaxed, undid that and relaxed again, and kept any form that was over 0.04 eV lower with no O–O or metal–metal bond. A wider search can still find lower ones. A sputtered or ALD film isn't made so, and its structure may differ.", "known_errors": "An initial-state shift can have the wrong sign beside a defect: in our first 450 or so defects, r²SCAN's hole added 0.4 to 1.0 eV at a hydroxyl, and took 0.3 to 1.0 eV from a metal with trapped electrons, 0.2 ± 0.1 from a hydride's metal and 0.1 ± 0.2 from an O beside a vacancy. Beside a charged defect that was alone, with no free carriers, the shifts would be roughly 0.2 eV higher for each positive charge and lower for each negative one, which can be 100% of them, and that isn't added. The few drawn atoms leave the zero of the shifts with a hole unsure by about 0.04 eV, or 8% of a shift of 0.5 eV. In five defects' cells, a cutoff of 600 eV or four k-points moved r²SCAN's shifts by at most 0.01 eV, or 2% of their mean size. Between gases, such shifts were within about 5% of those of PySCF with all electrons, though each metal had only two or three gases. No larger cell was tried, and no second code has repeated a film.", "lab_check": "Against hydroxyls' measured O 1s shifts in eight crystalline hydroxides and oxyhydroxides, r²SCAN's were 14% (0.16 eV) off on average, mostly too small, which passes our bar of 25%. LAK's and HSE06's were 12% off. In amorphous InGaZnO₄, ZnGa₂O₄ and ZnAl₂O₄, seven separations of O 1s from a metal's line, less the same in that metal's own oxide, were 92% (0.23 eV) off in r²SCAN, which misses that bar, though the sources themselves scatter by 0.1 to 0.3 eV. The shifts of metal–metal bonds in GaSe and InSe had the right sign and were 33% too small, but are too few for a test. No shift at a vacancy or a hydride was checked.", "series": "XPS shifts: added H atoms in amorphous In–Ga–Zn oxide (In:Ga:Zn = 2:3:1)", "cell": {"name": "cell 1, site 167", "atoms_with_no_defect": "In24 Ga36 Zn12 O102", "side_Å": 13.03, "film's_density_g/cm³": 5.81}, "charge": "−1", "hydrogen_is": "a hydroxyl", "atoms_within_4_Å_of_the_defect_or_described_below,_by_their_numbers_in_this_cell,_xyz_in_Å": "H 174: 0.00 0.00 0.00; O 120: -0.08 0.29 0.95; O 122: -0.38 -0.89 -1.45; Zn 62: -0.74 2.23 0.88; Ga 50: -1.42 -2.05 -0.35; Ga 46: 1.39 -0.47 2.09; O 100: 2.57 0.11 0.60; Ga 55: -1.72 -0.28 2.21; O 156: 1.13 2.88 0.22; Ga 56: 0.54 -3.06 0.59; O 85: -2.57 1.27 1.36; Ga 51: -0.24 -0.49 -3.21; O 129: -2.47 -1.70 1.29; O 159: -0.19 -0.68 3.23; Ga 54: 2.69 1.94 0.49; O 101: -1.37 2.98 -0.84; O 164: -2.89 0.59 -1.78; O 167: 1.67 -2.32 1.94; Ga 44: -1.80 1.97 -2.35; O 115: -0.32 1.41 -3.27; Ga 39: -3.70 1.14 -0.16; O 150: 2.44 1.08 -2.85; O 93: -3.17 -2.01 -1.17", "about_this_form": ["Its H is bonded as at charge +1, and metals nearby trap the two further electrons. Except in Ga-rich films with no In, such forms nearly always lie over their site's form at +1 in HSE06, even with the Fermi level at the conduction edge."], "atoms": [{"line": "O 1s of atom 120", "is": "a hydroxyl's O", "neighbours_(and_how_many_O_each_metal_has)": "Ga at 2.01 Å (5 O), Zn at 2.05 Å (5 O), Ga at 2.14 Å (5 O); H at 1.000 Å", "from_the_defect_Å": 1.0, "in_the_perfect_film": "Ga at 1.84 Å (5 O), Ga at 1.86 Å (5 O), Zn at 1.94 Å (5 O)", "moved_from_there_Å": 0.84, "initial-state_shift_in_r²SCAN_eV": 0.77, "of_which_the_change_from_the_perfect_film_eV": 1.19, "shift_with_the_hole_eV": {"r²SCAN": 1.25, "LAK": 1.36, "HSE06": 1.26}}, {"line": "Ga 2p of atom 56", "is": "a metal with a share of the trapped electrons", "neighbours": "O at 1.86, 1.91 and 1.92 Å; nearest metal Ga at 2.40 Å", "from_the_defect_Å": 3.16, "in_the_perfect_film": "O at 1.88, 1.89, 1.94, 1.95 and 2.08 Å; nearest metal Ga at 2.94 Å", "moved_from_there_Å": 0.61, "s_electrons_gained_in_r²SCAN": 0.16, "initial-state_shift_in_r²SCAN_eV": -0.33, "of_which_the_change_from_the_perfect_film_eV": -0.37, "shift_with_the_hole_eV": {"r²SCAN": -0.82, "LAK": -0.86, "HSE06": -0.88}}, {"line": "Ga 2p of atom 50", "is": "a metal with a share of the trapped electrons", "neighbours": "O at 1.90, 1.93 and 1.98 Å; nearest metal Ga at 2.40 Å", "from_the_defect_Å": 2.52, "in_the_perfect_film": "O at 1.78, 1.80, 1.90 and 1.92 Å; nearest metal Ga at 2.94 Å", "moved_from_there_Å": 0.89, "s_electrons_gained_in_r²SCAN": 0.09, "initial-state_shift_in_r²SCAN_eV": 0.16, "of_which_the_change_from_the_perfect_film_eV": 0.07, "shift_with_the_hole_eV": {"r²SCAN": -0.29, "LAK": -0.3, "HSE06": -0.34}}], "other_atoms_within_4_Å": {"columns": "the atom (and its neighbours), its distance from the defect in Å, its initial-state shift in r²SCAN, and the change in that from the perfect film, in eV", "rows": ["O 122 (Ga2) 1.75 -0.62 0.09", "Zn 62 (5 O) 2.51 -0.11 0.35", "Ga 46 (5 O) 2.56 0.02 0.21", "O 100 (InGa2) 2.64 -0.04 0.42", "Ga 55 (5 O) 2.81 -0.13 -0.05", "O 156 (In2GaZn) 3.10 -0.38 -0.16", "O 85 (InGa2Zn) 3.17 0.48 0.29", "Ga 51 (4 O) 3.25 0.03 0.21", "O 129 (InGa2, was Ga3) 3.26 -0.41 -0.62", "O 159 (InGa2, was InGa3) 3.30 -0.09 0.16", "Ga 54 (4 O) 3.35 -0.29 0.26", "O 101 (In2GaZn) 3.38 0.17 0.12", "O 164 (Ga3) 3.44 0.31 -0.01", "O 167 (Ga2Zn, was InGa2Zn) 3.46 -0.04 -0.13", "Ga 44 (4 O) 3.56 0.19 0.05", "O 115 (Ga3) 3.58 0.69 -0.12", "Ga 39 (4 O) 3.88 0.20 0.21", "O 150 (InGaZn) 3.90 -0.10 0.05", "O 93 (Ga3) 3.93 0.44 -0.21"]}, "initial-state_shifts_in_r²SCAN_of_the_cell's_101_O_other_than_a_hydroxyl's": {"mean_change_from_the_perfect_film_of_the_12_within_4_Å_eV": -0.01, "greatest_eV": {"here": 1.22, "at_the_same_sites_in_the_perfect_film": 1.22}, "number_over_+0.8_eV": {"here": 1, "at_the_same_sites_in_the_perfect_film": 3}}, "rough_addition_to_the_shifts_beside_the_defect_if_it_were_alone,_with_no_background_or_free_carriers,_as_a_point_charge_in_the_film's_calculated_static_permittivity_eV": -0.2, "mean_seconds_for_one_hole_on_16_vCPUs,_with_the_last_two_starting_from_r²SCAN's_orbitals": {"the start in PBEsol": 266, "r²SCAN": 445, "LAK": 542, "HSE06": 2768}, "run_times": ["r²SCAN ground state, with core levels and field gradients, in VASP, 2 runs (174 to 175 atoms): 530 to 950 s each on 16 vCPUs (AMD EPYC).", "single points with a core hole in r²SCAN, then LAK, then HSE06, in VASP, 3 runs (175 atoms): 3,266 to 4,792 s each on 16 vCPUs (AMD EPYC, Intel Xeon).", "LAK ground state, with core levels and field gradients, in VASP (175 atoms): 1,156 s on 16 vCPUs (AMD EPYC).", "HSE06 ground state, with core levels and field gradients, in VASP (175 atoms): 2,891 s on 16 vCPUs (Intel Xeon)."]}